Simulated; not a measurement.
{"material": "amorphous Ge₃₁As₂₅Sb₁₃Te₃₁", "nominal_atomic_percent": {"As": 25.0, "Ge": 31.0, "Sb": 13.0, "Te": 31.0}, "how_its_cells_were_made": "A learned potential (a NEP) cooled 6 melts of about 100 atoms (starting temperature 1200 K) at 0.7 K/ps, under 0.3 GPa, and another, PET-MAD, annealed them. VASP, in r²SCAN+rVV10 without spin, then relaxed each glass's atoms and volume at 0 K. The melts were cooled under a load, which was chosen to bring six trial glasses near their measured densities. So fast a quench leaves more disorder than a real glass has, and the composition may really crystallise or unmix.", "cell": "Number 5 of 6. One cell's values scatter about the glass's.", "atoms_in_the_cell": {"As": 25, "Ge": 31, "Sb": 13, "Te": 31}, "structure": {"method": "A learned potential's quench, last relaxed in r²SCAN+rVV10 by our DFT code.", "cubic_cell_side_angstrom": 14.357, "positions_angstrom": {"As": [[1.8, 12.22, 10.88], [7.28, 13.95, 5.13], [2.6, 4.26, 0.24], [9.54, 4.06, 14.18], [4.48, 9.71, 1.09], [9.31, 6.78, 8.83], [11.56, 10.04, 10.23], [5.45, 1.13, 5.72], [7.2, 10.98, 2.45], [14.02, 11.73, 5.19], [6.26, 4.57, 9.31], [2.47, 10.63, 2.16], [9.26, 11.47, 3.65], [2.49, 12.59, 7.76], [9.24, 13.98, 0.24], [2.13, 0.19, 6.31], [2.4, 12.52, 0.56], [3.7, 11.69, 4.04], [5.38, 0.12, 1.54], [0.73, 9.52, 5.32], [6.15, 8.81, 10.16], [9.02, 7.19, 12.11], [12.73, 6.3, 6.06], [9.76, 10.03, 14.2], [6.89, 3.14, 5.82]], "Ge": [[9.41, 13.91, 9.84], [5.88, 12.9, 3.32], [12.88, 8.51, 4.91], [10.77, 4.02, 10.28], [4.21, 7.28, 1.6], [4.66, 3.06, 10.51], [0.68, 11.88, 13.12], [10.0, 13.51, 2.51], [5.24, 2.79, 12.95], [7.24, 0.76, 9.49], [6.75, 8.59, 12.65], [3.13, 6.55, 13.86], [10.84, 10.5, 2.02], [9.48, 10.61, 8.93], [10.81, 7.73, 10.51], [1.64, 13.07, 4.43], [5.57, 11.21, 9.72], [0.16, 11.84, 7.63], [6.74, 7.13, 6.46], [8.02, 8.43, 3.47], [2.24, 8.03, 11.9], [3.03, 5.15, 4.22], [13.3, 3.09, 5.13], [14.14, 0.66, 7.05], [7.62, 2.81, 8.18], [5.58, 4.96, 7.0], [10.49, 7.08, 6.73], [7.78, 8.65, 8.28], [11.65, 10.71, 12.66], [3.4, 10.55, 6.5], [11.81, 3.53, 13.54]], "Sb": [[4.22, 1.7, 3.34], [4.28, 13.07, 11.48], [12.71, 5.9, 10.22], [4.17, 6.93, 10.14], [8.55, 4.55, 11.73], [9.98, 6.72, 0.19], [0.34, 4.83, 1.57], [0.01, 9.19, 7.94], [7.71, 11.81, 14.3], [7.59, 1.52, 1.27], [1.18, 3.05, 12.68], [8.97, 1.26, 3.83], [13.0, 13.61, 9.01]], "Te": [[12.72, 13.1, 12.64], [1.24, 3.15, 3.72], [3.05, 5.43, 6.79], [8.74, 6.06, 5.08], [5.95, 11.26, 7.1], [5.53, 6.07, 12.7], [12.62, 0.63, 4.87], [1.86, 7.16, 2.99], [7.34, 1.33, 12.08], [2.28, 4.18, 10.3], [13.05, 2.33, 1.08], [11.8, 1.99, 11.47], [7.99, 11.78, 10.83], [5.26, 4.34, 3.01], [14.03, 3.25, 7.6], [2.64, 9.24, 8.9], [4.56, 0.6, 9.23], [3.14, 1.03, 13.22], [1.24, 14.27, 2.12], [5.51, 8.28, 4.52], [11.9, 4.95, 4.01], [7.36, 6.95, 1.34], [13.92, 9.47, 13.35], [12.43, 12.54, 2.07], [9.95, 12.77, 7.47], [10.88, 9.62, 6.25], [10.2, 3.09, 7.9], [12.08, 8.21, 2.44], [3.87, 9.96, 12.87], [13.22, 5.75, 12.99], [0.9, 0.27, 10.43]]}}, "density": {"method": "The volume that VASP's r²SCAN+rVV10 gave after the learned potential's quench.", "known_error": "It was about 4% under the measured density in 32 chalcogenide glasses and films.", "g_per_cm3": 5.42}, "thermal_conductivity": {"method": "Calculated by the harmonic theory of Allen and Feldman, in r²SCAN+rVV10 without spin, by our plane-wave PAW DFT code. That relaxed the cell's atoms again at its volume, to 0.003 eV/Å, and found its force constants by perturbation theory, at 300 eV and Γ. They were interpolated to 4×4×4 wavevectors. The long-ranged forces of the Born charges are left out in this cell, where the filled and empty levels at that k-point, which may be a defect's, lie within 0.5 eV, and the levels there are smeared by 0.05 eV. A mode's diffusivity sums its couplings to the others by the heat flux, and we gave that sum's delta function a Gaussian's standard deviation of 0.38 meV, which is four spacings of the lower half of the modes. The modes have Bose–Einstein statistics, and the structure is frozen at every temperature. Anharmonicity, the long free paths of sound waves, any electrons' heat and a film's interfaces are left out.", "known_error": "It usually reads low, and it failed its check on changes. For about 35 chalcogenide glasses and films at room temperature, it gave a median of about 0.75 of the measured value, and 0.6 to 1.15 for eight in ten. Most bulk selenides read about 0.7, as did Ge₂Sb₂Te₅, the best-measured film, while one laboratory's films and two Te-rich glasses mostly read high. It followed the changes among bulk Ge–Ga–Se glasses, but among like tellurides it did worse than assuming none. Other temperatures are unchecked, and many such glasses soften or crystallise below 600 K.", "at_300_k_w_per_m_k": 0.149, "along_x_y_and_z_at_300_k_w_per_m_k": [0.134, 0.154, 0.16], "by_temperature_w_per_m_k": {"100 K": 0.137, "150 K": 0.144, "200 K": 0.147, "250 K": 0.149, "300 K": 0.149, "400 K": 0.15, "500 K": 0.151, "600 K": 0.151}}, "run_times": ["r²SCAN+rVV10 relaxation, perturbation theory and Allen–Feldman sums in our DFT code (100 atoms): 1,077 s on 16 vCPUs (AMD EPYC)."]}